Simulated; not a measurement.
{"formula": "Li6FeV3(PO4)6", "space_group": "P1", "property": "magnetic ground state among collinear orders", "method": {"name": "r²SCAN+U (U = 2.5 eV on Fe and 1 eV on V)", "program": "dft", "known_error": "On oxides and halides with a U in our tests, it told rightly whether a magnet has a net moment or is an antiferromagnet in 158 of 184, missed measured ordered moments by 0.3 μB on average, and gave an order to 10 of 11 that really have none. Its competing phases and elements may have used any of our builds. Put on one zero, their energies agreed within 0.13 meV per atom in nine of ten, but about one magnetic run in fifty ended in another state."}, "notes": ["The moments are spins alone, and a site's is that within a sphere whose radius is about 0.4 of its atom's shortest bond.", "A label such as V1 counts that element's sites, in the structure's order.", "In our tests on oxides, the gap in r²SCAN with a U missed measured ones by 0.5 eV on average, and was about as often too wide as too narrow."], "caution": "Some of these results are doubtful; see the notes after them.", "structure": {"cell": {"a": 8.423, "b": 8.448, "c": 8.575, "alpha": 119.05, "beta": 90.54, "gamma": 118.42}, "sites": [["Li", "1a", 0, 0, 0], ["Li", "1a", 0.0293, 0.3629, 0.9228], ["Li", "1a", 0.1087, 0.7518, 0.3614], ["Li", "1a", 0.4887, 0.0088, 0.2517], ["Li", "1a", 0.5684, 0.3976, 0.6906], ["Li", "1a", 0.6003, 0.7592, 0.6158], ["Fe", "1a", 0.9452, 0.5922, 0.6681], ["V", "1a", 0.1608, 0.1621, 0.4488], ["V", "1a", 0.4349, 0.5966, 0.1658], ["V", "1a", 0.6539, 0.1661, 0.9427], ["P", "1a", 0.0434, 0.3711, 0.2565], ["P", "1a", 0.253, 0.1043, 0.7836], ["P", "1a", 0.3425, 0.6533, 0.8301], ["P", "1a", 0.5526, 0.3885, 0.3575], ["P", "1a", 0.7477, 0.0971, 0.5478], ["P", "1a", 0.8472, 0.6622, 0.0654], ["O", "1a", 0.0352, 0.8513, 0.2229], ["O", "1a", 0.1224, 0.9147, 0.802], ["O", "1a", 0.1178, 0.2502, 0.2838], ["O", "1a", 0.1334, 0.58, 0.7887], ["O", "1a", 0.1844, 0.0297, 0.5782], ["O", "1a", 0.1893, 0.5453, 0.2245], ["O", "1a", 0.2366, 0.2931, 0.9231], ["O", "1a", 0.3595, 0.4647, 0.6916], ["O", "1a", 0.4081, 0.7274, 0.0356], ["O", "1a", 0.4057, 0.2136, 0.3886], ["O", "1a", 0.4614, 0.1754, 0.821], ["O", "1a", 0.4784, 0.5108, 0.332], ["O", "1a", 0.475, 0.8436, 0.8134], ["O", "1a", 0.5599, 0.9073, 0.3903], ["O", "1a", 0.6006, 0.2582, 0.1908], ["O", "1a", 0.6742, 0.6471, 0.1232], ["O", "1a", 0.7193, 0.5702, 0.5438], ["O", "1a", 0.7464, 0.299, 0.6024], ["O", "1a", 0.7537, 0.0728, 0.7157], ["O", "1a", 0.8415, 0.6863, 0.8977], ["O", "1a", 0.848, 0.4594, 0.0101], ["O", "1a", 0.8764, 0.1893, 0.0711], ["O", "1a", 0.9208, 0.1116, 0.4901], ["O", "1a", 0.996, 0.5031, 0.4235]], "relaxed_in": "r²SCAN+U (U = 2.5 eV on Fe and 1 eV on V)", "starting_structure": "a calculated one from the Alexandria database"}, "values": {"magnetic_order": "ferrimagnetic", "kind_of_order_is_decided_in_this_method": false, "net_moment_μB_per_formula_unit": 1.0, "magnetisation_T": 0.026, "site_moments_μB": {"Fe": -4.04, "V1": 1.52, "V2": 1.52, "V3": 1.55, "O2": -0.06, "O4": -0.08, "O17": -0.06, "O18": -0.08, "O20": -0.05, "O24": -0.07}, "list_of_orders": [{"order": "the ground state's order (spins opposed in all of the Fe–V1 pairs at 4.44 Å, none of the V2–V3 pairs at 4.47 Å, all of the Fe–V3 pairs at 4.95 Å, none of the V1–V2 pairs at 5.04 Å and none at 5.13 Å)", "energy_meV_per_magnetic_atom": -2.8}, {"order": "spins opposed in all of the Fe–V1 pairs at 4.44 Å, none of the V2–V3 pairs at 4.47 Å, none of the Fe–V3 pairs at 4.95 Å, none of the V1–V2 pairs at 5.04 Å and all at 5.13 Å", "energy_meV_per_magnetic_atom": -2.7}, {"order": "spins opposed in all of the Fe–V1 pairs at 4.44 Å, all of the V2–V3 pairs at 4.47 Å, all of the Fe–V3 pairs at 4.95 Å, all of the V1–V2 pairs at 5.04 Å and all at 5.13 Å", "energy_meV_per_magnetic_atom": -2.5}, {"order": "parallel spins", "energy_meV_per_magnetic_atom": 0}]}, "ground_state": {"method": "r²SCAN+U", "program": "dft", "energy_above_hull_meV_per_atom": 25}, "notes_on_the_results": {"notes": ["By their coarse meshes of k-points, the list's energies can be several meV off.", "The magnetic order is undecided, since the lowest states are too close to rank with confidence. One of them has opposed spins and no net moment, and the values are for another. Spins are opposed in all of the Fe–V1 pairs at 4.44 Å and in none of the V2–V3 pairs at 4.47 Å.", "This is the lowest state found from 35 collinear starts. The list's distances and energies, per Fe or V atom, are from rougher runs with fewer k-points, on the structure relaxed from parallel spins. With the full k-points, and relaxed only where that promised a gain, this state lies 2.8 meV per Fe or V atom below parallel spins. Relaxing this order promised next to no gain, so its structure is the one to which the parallel start relaxed. The gap depends on the order: in r²SCAN+U and on the same k-points, another state, with opposed spins and no net moment, has a gap that is 0.09 eV wider. The list leaves out further states, from −2.4 up.", "The electrons with a U may settle in several states, and this is the lowest that a search found in this cell."]}}